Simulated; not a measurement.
{"formula": "Cu3RhF8", "space_group": "P1", "property": "magnetic ground state among collinear orders", "method": {"name": "r²SCAN+U (U = 3 eV on Cu)", "program": "dft", "known_error": "It can choose the wrong order, or give one to a crystal that really has none, and on three antiferromagnets of divalent Cu in our tests, r²SCAN with a U made the strongest coupling 1.3 to 1.9 times the measured one. Its competing phases and elements may have used any of our builds. Put on one zero, their energies agreed within 0.13 meV per atom in nine of ten, but about one magnetic run in fifty ended in another state."}, "notes": ["The moments are spins alone, and a site's is that within a sphere whose radius is about 0.4 of its atom's shortest bond.", "A label such as Cu3 counts that element's sites, in the structure's order.", "In our tests on five chlorides and bromides, the gap in r²SCAN with a U was up to 1.5 eV too narrow. We have tested no fluoride, whose gap may be several eV too narrow.", "Where Cu is beyond divalent, the gap and the moments can be false: r²SCAN with a U gave both to LaCuO₃, whose films are paramagnetic metals (Wang et al., arXiv:2504.07369, 2025).", "With a U, an order of the d orbitals can distort a crystal far more than it really does."], "caution": "Some of these results are doubtful; see the notes after them.", "values": {"magnetic_order": "ferromagnetic", "kind_of_order_is_decided_in_this_method": false, "net_moment_μB_per_formula_unit": 2.0, "magnetisation_T": 0.15, "site_moments_μB": {"Cu3": 0.78, "Cu1": 0.56, "Cu2": 0.27, "F7": 0.09, "F2": 0.1, "F8": 0.04, "F1": 0.03, "F4": 0.04, "F6": 0.04}, "list_of_orders": [{"order": "parallel spins", "energy_meV_per_magnetic_atom": 0}, {"order": "spins opposed in half of the Cu–Cu pairs at 3.12 Å, none at 4.01 Å and none at 4.13 Å", "energy_meV_per_magnetic_atom": 2.6}, {"order": "spins opposed in all of the Cu–Cu pairs at 3.12 Å, none at 4.01 Å and none at 4.13 Å", "energy_meV_per_magnetic_atom": 4.7}, {"order": "spins opposed in 1/4 of the Cu–Cu pairs at 3.12 Å, half at 4.01 Å and half at 4.13 Å", "energy_meV_per_magnetic_atom": 11.2}, {"order": "spins opposed in half of the Cu–Cu pairs at 3.12 Å, all at 4.01 Å and all at 4.13 Å", "energy_meV_per_magnetic_atom": 74}]}, "structure": {"cell": {"a": 5.378, "b": 5.406, "c": 6.172, "alpha": 86.31, "beta": 86.83, "gamma": 63.1}, "sites": [["Cu", "1a", 0, 0, 0], ["Cu", "1a", 0.0042, 0.4781, 0.4815], ["Cu", "1a", 0.498, 0.4991, 0.2412], ["Rh", "1a", 0.4817, 0.5055, 0.7512], ["F", "1a", 0.0739, 0.7312, 0.7706], ["F", "1a", 0.0993, 0.7131, 0.2464], ["F", "1a", 0.4284, 0.2747, 0.5378], ["F", "1a", 0.4641, 0.2811, 0.0102], ["F", "1a", 0.4958, 0.7595, 0.9584], ["F", "1a", 0.5453, 0.7011, 0.4831], ["F", "1a", 0.8901, 0.2807, 0.2208], ["F", "1a", 0.8966, 0.281, 0.7465]], "relaxed_in": "r²SCAN+U (U = 3 eV on Cu)", "starting_structure": "a calculated one from the Alexandria database"}, "ground_state": {"method": "r²SCAN+U", "program": "dft", "energy_above_hull_meV_per_atom": 131}, "notes_on_the_results": {"notes": ["By their coarse meshes of k-points, the list's energies can be several meV off.", "The crystal's relaxation began in space group C222 with 12 atoms in the primitive cell, and didn't keep that symmetry.", "The magnetic order is undecided, since the lowest states are too close to rank with confidence. One of them has opposed spins and no net moment, and the values are for another. The pairs that F bridges at over 140° are Cu–F–Cu at 3.96 to 4.07 Å (150 to 153°).", "This is the lowest state found from 14 collinear starts. The list's distances and energies, per magnetic atom, are from rougher runs with fewer k-points, on the structure to which parallel spins first relaxed. With the two compared states relaxed and with the full k-points, the best other state of short period (spins opposed in all of the pairs at 3.12 Å, none at 4.01 Å and none at 4.13 Å) lies 3.3 meV per magnetic atom higher. An order that turns over less often, as with two layers up and two down, or unevenly, as with one spin in four, lies closer to parallel spins, at +2.7 meV per magnetic atom with the full k-points, but isn't counted as the best other state. The list leaves out further states, from +13.2 up. The atoms that count as magnetic here are 2/3 of the Cu.", "Parallel spins gain 19.4 meV per magnetic atom by a distortion that changes the crystal's symmetry, to which an opposed order led, and the comparison allows for that.", "The electrons with a U may settle in several states, and this is the lowest that a search found in this cell. The orbitals with a U have less symmetry than the starting structure, and the atoms were free to follow."]}}